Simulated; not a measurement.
{"formula": "GdAuIn", "space_group": "P-62m", "property": "surface energy and work function", "of": {"face": "(1 1 -2 1)", "terminations": ["AuIn, with Gd at 0.50 Å beneath it as cut", "2 Au, with 2 Gd at 0.26 Å beneath it as cut"]}, "method": {"name": "r²SCAN on a slab", "program": "dft", "known_error": "In our r²SCAN tests on four faces of Fe and Ni, work functions were 0.25 to 1.0 eV too low, and Fe's mean surface energy matched measurement; other magnets' are untested."}, "notes": ["The slab was started in the crystal's magnetic order, and no other was tried at the face.", "The surface stress is rough: in our test on one face of a metal, it went from 0.8 to 1.9 N/m with the mesh and the thickness.", "The moments are sizes, for each element's outermost atoms, however deep those lie. Each is within a sphere whose radius is about 0.4 of its atom's shortest bond, so a change in that bond at the face changes the value by that alone.", "The cut breaks 12.0 Gd–In (3.29 to 3.42 Å), 9.3 Gd–Au (3.09 to 3.15 Å), 6.7 Au–In (2.84 to 2.91 Å) and 2.7 In–In (3.44 Å) bonds per nm², for the two new faces together.", "The slab's two sides differ, so its energy and stress are their means, and any pair of numbers is in the order of the terminations.", "The slab is bare and stoichiometric. A learned potential (PET-OMat, with Tb for Gd) chose its cut and starting positions, from which r²SCAN relaxed it, with its middle held. A reconstruction may have been missed, and no other thickness was tried.", "The values leave out spin–orbit coupling.", "The remaining notes are on the crystal's structure and ground state.", "r²SCAN can choose the wrong magnetic order in a metal."], "structure": {"cell": {"a": 7.729, "c": 4.05}, "sites": [["Gd", "3f", 0.4074, 0, 0], ["Au", "1a", 0, 0, 0], ["Au", "2d", "1/3", "2/3", 0.5], ["In", "3g", 0.7427, 0, 0.5]], "relaxed_in": "r²SCAN", "starting_structure": "a measured one from the Crystallography Open Database", "slab": {"atoms": 36, "thickness_A": 11.2, "surface_cell": {"a": 8.72, "b": 8.72, "gamma": 79.9}}}, "values": {"mean_surface_energy_J_per_m2": 1.05, "work_function_eV": [4.07, 3.54], "mean_tensile_surface_stress_averaged_over_directions_N_per_m": 1.2, "outer_atoms_move_out_from_slab_middle_A": [{"Au": -0.09, "In": -0.02}, {"Au": -0.23}], "moment_within_spheres_of_topmost_atoms_μB": [{"Gd": 7.17}, {"Gd": 7.17}], "their_moment_within_spheres_in_the_crystal_μB": [{"Gd": 7.12}, {"Gd": 7.13}]}, "ground_state": {"method": "r²SCAN", "program": "dft", "energy_above_hull_meV_per_atom": 0, "magnetic_order": "antiferromagnetic"}, "run_times": {"this_property": ["The learned potential PET-OMat, first guess at the structure, which DFT may not use (18 atoms): 13 s on 4 vCPUs (AMD EPYC).", "The learned potential PET-OMat, screening and relaxations of candidate slabs, 3 runs (at most 96 atoms): from 52 s (1 face) to 2.8 min (9 faces) on 16 vCPUs, summing to 5.3 min.", "r²SCAN relaxation in a fixed cell, 3 runs (spin-polarised, cell with vacuum): from 2.4 min (36 atoms, 25 k-points, 5 steps) to 5.7 min (54 atoms, 15 k-points, 5 steps) on 16 vCPUs, summing to 12 min.", "r²SCAN single point, 3 runs (spin-polarised): from 10 s (36 atoms, 49 k-points, cell with vacuum) to 12 s (18 atoms, 588 k-points) on one H100 GPU, summing to 32 s.", "r²SCAN single point, 3 runs (spin-polarised): from 4.5 min (36 atoms, 49 k-points, cell with vacuum) to 11 min (18 atoms, 595 k-points) on 16 vCPUs (Intel Xeon), summing to 25 min.", "Together these used 11 vCPU-hours and 32 s of an H100.", "These runs were for 3 cuts of its faces together."]}}